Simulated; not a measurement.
{"material": "KHg", "space_group": "P-1 (2)", "method": "Plane-wave PAW DFT in our DFT code, on a perfect, fully ordered crystal, which may really be disordered, or stable only at another pressure or temperature. The main method, r²SCAN, relaxed it at 0 K within its space group, and searched its primitive cell for a lower electronic or magnetic state. Its Fermi surface is in r²SCAN, PBEsol, LAK (the meta-GGA of Lebeda, Aschebrock and Kümmel), HSE06 and r²SCAN with spin–orbit coupling, all from that structure and any moments, with no further search. Spin–orbit coupling is left out unless it's named. The interpolated bands were cut into sheets at a row of energies, for a thermal mean at 295 K, and Chambers's formula was summed over the electrons' semiclassical orbits on them, without magnetic breakdown. Except in any section on phonons, the scattering isn't calculated. Every state is assumed to have either the same mean free path λ or the same relaxation time, whose size then cancels from the weak-field Hall coefficient.", "definitions": "The Hall tensor R is that of E = (R B) × J, and is negative for electrons. Its mean is a third of its trace. The Hall density is 1/|eR|, from that mean, and counts the carriers only for a single round pocket. ρλ is the resistivity times an equal path, and its mean is that of the mean conductivity. The Hall mobility is the size of the mean R over the mean resistivity, so in an anisotropic metal it mixes directions. It's left out where the anisotropy is extreme, or puts it above the mobility for every choice of axes. The ballistic conductance is per area of the named plane. x lies along a, y in the plane of a and b, and z at right angles to both.", "tests": "Our tests, as shares of a Hall tensor's largest component (or of 0.5e-10 m³/C, if that is more), for assumed scattering: in the main method, finer meshes and sheets moved about 4,000 metals' tensors at 0 K by a median 0.3%, about one in 100 by over 10%, and the worst by 56%. Our own sum over the triangles stands in for the orbits where the usual sheets failed, where ρλ differs over tenfold between directions, or where the tensors at 0 and 295 K lie very far apart. In PBEsol, VASP with BoltzTraP2 repeated 131 cells of up to 8 atoms within a median 2.5% for equal paths and 5% for equal times, though a tenth were over about 20% off, and the worst 73%. The finer settings moved the mean transverse magnetoresistance at 100 T nm by a median 0.3% of itself and up to 20%, where it's over 0.001%. HSE06's k-mesh is twice as coarse as the others', and neither it nor the phonons' meshes were tested.", "lab_check": "Our Hall coefficients missed their lab check, which was fixed beforehand for equal paths. In 15 nonmagnetic compounds at room temperature, two of them silicides and none an aluminide, the main method's differed from the measured ones by a median 59%, with one sign wrong, and 5 of 14 elements' signs were wrong too. For equal times the compounds' differed by 57%, with no sign wrong. With the phonons' own scattering they differed by 39%, with no sign wrong, in the 14 that gave a value. Most of the measurements are of films or were read off figures, and three doubtful ones were left out. Other studies of three of our worst misses, which we looked for only afterwards, differ from those used by up to tenfold and lie nearer to ours, so these figures may overstate our errors up to twofold.", "series": ["The Hg–K system: Hall coefficients"], "doubts": ["Some of these results are doubtful; see the notes after them."], "with_the_phonons'_scattering": "Its phonons weren't calculated, so its stability is unchecked too.", "Hall_coefficient_at_295_K_for_assumed_scattering_1e-10_m3_C": {"r²SCAN": {"equal_mean_free_paths": {"xx": 3.92, "xy": -1.6, "xz": 5.91, "yx": -0.092, "yy": -0.559, "yz": -10.2, "zx": 7.9, "zy": -6.85, "zz": -11.5, "mean": -2.71}, "equal_relaxation_times": {"xx": -6.78, "xy": -1.38, "xz": 3.09, "yx": 0.083, "yy": -6.3, "yz": -9.16, "zx": 3.61, "zy": -6.66, "zz": -15.8, "mean": -9.63}}, "PBEsol": {"equal_mean_free_paths": {"xx": 3.52, "xy": -0.975, "xz": 6.43, "yx": 1.05, "yy": 0.078, "yz": -9.97, "zx": 9.04, "zy": -6.05, "zz": -12.5, "mean": -2.95}, "equal_relaxation_times": {"xx": -6.69, "xy": -1.08, "xz": 3.28, "yx": 0.576, "yy": -6.17, "yz": -9.1, "zx": 4.25, "zy": -6.3, "zz": -16.7, "mean": -9.85}}, "LAK": {"equal_mean_free_paths": {"xx": 4.33, "xy": -0.799, "xz": 5.74, "yx": 0.534, "yy": -0.965, "yz": -9.31, "zx": 8.07, "zy": -6.24, "zz": -11.4, "mean": -2.67}, "equal_relaxation_times": {"xx": -5.81, "xy": -1.17, "xz": 3.27, "yx": 0.167, "yy": -6.15, "yz": -8.68, "zx": 4.15, "zy": -6.19, "zz": -15.9, "mean": -9.29}}, "HSE06": {"equal_mean_free_paths": {"xx": 3.22, "xy": -1.62, "xz": 6.59, "yx": 0.517, "yy": -0.056, "yz": -11.3, "zx": 8.53, "zy": -7.31, "zz": -13.1, "mean": -3.31}, "equal_relaxation_times": {"xx": -7.32, "xy": -1.4, "xz": 3.4, "yx": 0.368, "yy": -6.27, "yz": -9.64, "zx": 3.95, "zy": -6.87, "zz": -16.8, "mean": -10.1}}, "r²SCAN with spin–orbit coupling": {"equal_mean_free_paths": {"xx": 1.57, "xy": -1.52, "xz": 0.992, "yx": -0.326, "yy": 10.3, "yz": -11.2, "zx": 1.01, "zy": -7.8, "zz": -5.92, "mean": 1.98}, "equal_relaxation_times": {"xx": -13.3, "xy": -1.66, "xz": 1.48, "yx": -0.62, "yy": -8.38, "yz": -9.36, "zx": 1.82, "zy": -6.93, "zz": -20.2, "mean": -14.0}}}, "its_mean_for_equal_paths": {"sign": "The methods disagree on its sign.", "range_across_methods_1e-10_m3_C": 5.29, "as_percent_of_their_mean_size": 190.0, "equal_times_give_the_opposite_sign_in": ["r²SCAN with spin–orbit coupling"]}, "from_that_mean": {"r²SCAN": {"sign": "as of electrons", "Hall_density_1e22_per_cm3": 2.3, "Hall_density_per_atom": 0.86, "Hall_mobility_for_each_nm_of_path_cm2_V_s": 0.669}, "PBEsol": {"sign": "as of electrons", "Hall_density_1e22_per_cm3": 2.11, "Hall_density_per_atom": 0.79, "Hall_mobility_for_each_nm_of_path_cm2_V_s": 0.739}, "LAK": {"sign": "as of electrons", "Hall_density_1e22_per_cm3": 2.34, "Hall_density_per_atom": 0.875, "Hall_mobility_for_each_nm_of_path_cm2_V_s": 0.673}, "HSE06": {"sign": "as of electrons", "Hall_density_1e22_per_cm3": 1.89, "Hall_density_per_atom": 0.705, "Hall_mobility_for_each_nm_of_path_cm2_V_s": 0.807}}, "by_band_in_r²SCAN_for_equal_paths": {"about": "The bands near the Fermi level, upwards in energy, but for those with next to no part. Two that a screw axis sticks together on a face of the zone count as one.", "bands": [{"percent_of_the_conductivity": 3.4, "part_of_the_mean_Hall_coefficient_1e-10_m3_C": 2.64}, {"percent_of_the_conductivity": 55.4, "part_of_the_mean_Hall_coefficient_1e-10_m3_C": 11.7}, {"percent_of_the_conductivity": 41.1, "part_of_the_mean_Hall_coefficient_1e-10_m3_C": -17.1}]}, "magnetoresistance": {"about": "The rise of the resistivity in a field, in % and to no finer than 0.001, for equal paths. It depends only on the field times the path. A mean is over fields and currents along x, y and z. These values have no lab check.", "transverse_mean": {"r²SCAN": {"100 T nm": 3.2, "1000 T nm": 59.0}, "PBEsol": {"100 T nm": 3.3, "1000 T nm": 60.0}, "LAK": {"100 T nm": 3.3, "1000 T nm": 59.0}, "HSE06": {"100 T nm": 3.3, "1000 T nm": 59.0}, "r²SCAN with spin–orbit coupling": {"100 T nm": 1.7, "1000 T nm": 46.0}}, "longitudinal_mean": {"r²SCAN": {"100 T nm": 1.6, "1000 T nm": 25.0}, "PBEsol": {"100 T nm": 1.7, "1000 T nm": 25.0}, "LAK": {"100 T nm": 1.7, "1000 T nm": 25.0}, "HSE06": {"100 T nm": 1.7, "1000 T nm": 25.0}, "r²SCAN with spin–orbit coupling": {"100 T nm": 0.73, "1000 T nm": 16.0}}, "in_r²SCAN_at_100_T_nm": {"field along x": {"current along x": 1.9, "current along y": 4.1, "current along z": 3.1}, "field along y": {"current along x": 3.5, "current along y": 1.7, "current along z": 2.0}, "field along z": {"current along x": 3.5, "current along y": 2.9, "current along z": 1.3}}}, "Fermi_surface": {"r²SCAN": {"rho_lambda_1e-16_ohm_m2": {"xx": 54.0, "xy": 8.61, "xz": -4.69, "yx": 8.61, "yy": 42.2, "yz": -11.3, "zx": -4.69, "zy": -11.3, "zz": 38.4, "mean": 40.6}, "mean_speed_1e5_m_s": 5.33, "ballistic_conductance_1e15_S_m2": {"(001)": 0.206, "(100)": 0.16, "(010)": 0.213, "(110)": 0.192, "(101)": 0.19, "(011)": 0.226, "(111)": 0.213}}, "PBEsol": {"rho_lambda_1e-16_ohm_m2": {"xx": 52.9, "xy": 8.04, "xz": -4.49, "yx": 8.04, "yy": 40.9, "yz": -10.5, "zx": -4.49, "zy": -10.5, "zz": 37.9, "mean": 40.0}, "mean_speed_1e5_m_s": 5.36, "ballistic_conductance_1e15_S_m2": {"(001)": 0.207, "(100)": 0.163, "(010)": 0.216, "(110)": 0.194, "(101)": 0.192, "(011)": 0.228, "(111)": 0.215}}, "LAK": {"rho_lambda_1e-16_ohm_m2": {"xx": 53.1, "xy": 8.19, "xz": -4.11, "yx": 8.19, "yy": 40.7, "yz": -10.1, "zx": -4.11, "zy": -10.1, "zz": 36.9, "mean": 39.6}, "mean_speed_1e5_m_s": 5.39, "ballistic_conductance_1e15_S_m2": {"(001)": 0.21, "(100)": 0.163, "(010)": 0.217, "(110)": 0.194, "(101)": 0.194, "(011)": 0.23, "(111)": 0.217}}, "HSE06": {"rho_lambda_1e-16_ohm_m2": {"xx": 52.8, "xy": 8.58, "xz": -4.81, "yx": 8.58, "yy": 43.4, "yz": -11.8, "zx": -4.81, "zy": -11.8, "zz": 39.3, "mean": 41.0}, "mean_speed_1e5_m_s": 6.18, "ballistic_conductance_1e15_S_m2": {"(001)": 0.203, "(100)": 0.161, "(010)": 0.209, "(110)": 0.19, "(101)": 0.189, "(011)": 0.222, "(111)": 0.211}}, "r²SCAN with spin–orbit coupling": {"rho_lambda_1e-16_ohm_m2": {"xx": 66.6, "xy": 4.09, "xz": -4.25, "yx": 4.09, "yy": 53.7, "yz": -15.0, "zx": -4.25, "zy": -15.0, "zz": 46.7, "mean": 50.6}, "mean_speed_1e5_m_s": 4.85, "ballistic_conductance_1e15_S_m2": {"(001)": 0.17, "(100)": 0.127, "(010)": 0.173, "(110)": 0.163, "(101)": 0.157, "(011)": 0.183, "(111)": 0.177}}}, "at_0_K": {"Hall_coefficient_1e-10_m3_C": {"r²SCAN": {"equal_mean_free_paths": {"xx": 7.51, "xy": -1.53, "xz": 7.15, "yx": -0.031, "yy": -0.77, "yz": -12.0, "zx": 9.59, "zy": -8.66, "zz": -11.7, "mean": -1.64}, "equal_relaxation_times": {"xx": -5.73, "xy": -1.24, "xz": 3.55, "yx": 0.374, "yy": -6.17, "yz": -10.2, "zx": 4.25, "zy": -7.75, "zz": -15.9, "mean": -9.28}}, "HSE06": {"equal_mean_free_paths": {"xx": 5.28, "xy": -2.38, "xz": 8.12, "yx": -0.161, "yy": -0.238, "yz": -12.6, "zx": 10.2, "zy": -8.71, "zz": -13.2, "mean": -2.72}, "equal_relaxation_times": {"xx": -6.83, "xy": -1.55, "xz": 3.94, "yx": 0.366, "yy": -6.15, "yz": -10.4, "zx": 4.58, "zy": -7.67, "zz": -16.9, "mean": -9.96}}, "r²SCAN with spin–orbit coupling": {"equal_mean_free_paths": {"xx": 2.77, "xy": -0.942, "xz": 0.099, "yx": 0.233, "yy": 13.5, "yz": -12.4, "zx": -0.074, "zy": -8.59, "zz": -4.45, "mean": 3.94}, "equal_relaxation_times": {"xx": -13.7, "xy": -1.93, "xz": 1.35, "yx": -1.12, "yy": -9.4, "yz": -9.23, "zx": 1.68, "zy": -6.92, "zz": -21.3, "mean": -14.8}}}, "largest_change_of_a_component_with_finer_meshes_and_sheets_in_r²SCAN": {"equal_mean_free_paths": {"1e-10_m3_C": 0.009, "percent_of_the_largest_component": 0.1}, "equal_relaxation_times": {"1e-10_m3_C": 0.009, "percent_of_the_largest_component": 0.1}}}, "copper_calculated_likewise": {"Hall_coefficient_at_295_K_1e-10_m3_C": {"with_the_phonons'_scattering": {"r²SCAN": -0.399, "PBEsol": -0.389, "RPBE": -0.477}, "equal_mean_free_paths": {"r²SCAN": -0.357, "PBEsol": -0.358, "LAK": -0.35, "HSE06": -0.375}, "equal_relaxation_times": {"r²SCAN": -0.452, "PBEsol": -0.453, "LAK": -0.444, "HSE06": -0.472}}, "transverse_magnetoresistance_at_100_T_nm_percent": {"r²SCAN": 0.027, "PBEsol": 0.027, "LAK": 0.027, "HSE06": 0.028}}, "structure_in_r²SCAN": {"conventional_cell": {"lengths_A": [6.6053, 6.9075, 7.0801], "angles_deg": [108.05, 102.13, 90.88]}, "primitive_vectors_A": [[6.6053, 0.0, 0.0], [-0.1059, 6.9067, 0.0], [-1.488, -2.2166, 6.5575]], "fractional_sites": [["K", 0.1806, 0.2952, 0.1441], ["K", 0.8194, 0.7048, 0.8559], ["K", 0.2585, 0.8433, 0.5498], ["K", 0.7415, 0.1567, 0.4502], ["Hg", 0.2964, 0.3957, 0.7026], ["Hg", 0.7036, 0.6043, 0.2974], ["Hg", 0.366, 0.7794, 0.0587], ["Hg", 0.634, 0.2206, 0.9413]]}, "notes_on_the_results": {"doubts": ["For a field along at least one axis, the Hall coefficient's sign depends on the scattering.", "In r²SCAN its bands' parts of the mean Hall coefficient for equal paths nearly cancel, so unequal scattering could change even its sign.", "In r²SCAN its ρλ differs 2.2-fold between directions, so a polycrystal's Hall coefficient can lie far from this mean."]}, "run_times": ["r²SCAN relaxation of the crystal, with a search for lower electronic states, in our DFT code (8 atoms): 300 s on 32 vCPUs (AMD EPYC).", "r²SCAN Fermi sheets at 295 K, with their orbits in a magnetic field, in our DFT code (8 atoms): 238 s on 16 vCPUs (AMD EPYC).", "r²SCAN Fermi sheets at 0 K, with their orbits in a magnetic field, in our DFT code, 2 runs (8 atoms): 71 to 274 s each on 16 vCPUs (AMD EPYC, Intel Xeon).", "PBEsol Fermi sheets at 295 K, with their orbits in a magnetic field, in our DFT code (8 atoms): 289 s on 16 vCPUs (AMD EPYC 9755).", "LAK Fermi sheets at 295 K, with their orbits in a magnetic field, in our DFT code (8 atoms): 169 s on 16 vCPUs (AMD EPYC).", "HSE06 Fermi sheets at 295 K, with their orbits in a magnetic field, in our DFT code (8 atoms): 475 s on 16 vCPUs (Intel Xeon).", "HSE06 Fermi sheets at 0 K, with their orbits in a magnetic field, in our DFT code (8 atoms): 222 s on 16 vCPUs (Intel Xeon).", "r²SCAN with spin–orbit coupling Fermi sheets at 295 K, with their orbits in a magnetic field, in our DFT code (8 atoms): 226 s on 16 vCPUs (AMD EPYC).", "r²SCAN with spin–orbit coupling Fermi sheets at 0 K, with their orbits in a magnetic field, in our DFT code (8 atoms): 481 s on 16 vCPUs (Intel Xeon)."]}